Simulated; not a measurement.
{"formula": "Hf2Co3CuAl2", "space_group": "P3m1", "property": "Bader charges", "method": {"name": "r²SCAN, with Bader's analysis of the density", "program": "our DFT code", "known_error": "In our tests on over 100 crystals, our DFT code's and VASP's mean charges of an element differed by 0.01 e in the median, and by about 0.3 e at most, in perchlorates, where our DFT code's match a calculation with all the electrons."}, "notes": ["Sites are numbered by element in the order of the structure's list, and are given only where an element's atoms differ by 0.05 e or more.", "A Bader charge is not an oxidation state: in a salt it's usually smaller, and in an alloy it also counts how the atoms share the space.", "Our own script averages the atoms' charges, and gives any maximum of the density on a bond between two like atoms of a non-metal or metalloid to those atoms.", "Electrons between the atoms, as in an electride, count as an atom's unless the density has a maximum there.", "The values leave out spin–orbit coupling.", "The remaining notes are on the crystal's structure and ground state.", "r²SCAN puts the magnetic metals Cr, Fe and Co too low in energy beside many of their compounds, so one that has been made can seem unstable, most of all where that element is among its competing phases.", "r²SCAN can give a metal moments that are too large, or that the real one lacks, and can choose the wrong order."], "structure": {"cell": {"a": 4.133, "c": 7.885}, "sites": [["Hf", "1a", 0, 0, 0], ["Hf", "1b", "1/3", "2/3", 0.4832], ["Co", "1a", 0, 0, 0.3411], ["Co", "1a", 0, 0, 0.6444], ["Co", "1b", "1/3", "2/3", 0.1488], ["Cu", "1b", "1/3", "2/3", 0.8265], ["Al", "1c", "2/3", "1/3", 0.2348], ["Al", "1c", "2/3", "1/3", 0.7317]], "relaxed_in": "r²SCAN", "starting_structure": "a calculated one from the Open Quantum Materials Database"}, "values": {"mean_charges_e": {"Hf": 1.56, "Co": -1.55, "Cu": -1.35, "Al": 1.43}, "charges_of_unlike_sites_e": {"Co1": -1.4, "Co2": -1.53, "Co3": -1.7}, "mean_basin_volumes_Å3": {"Hf": 13.7, "Co": 18.0, "Cu": 17.6, "Al": 8.8}}, "ground_state": {"method": "r²SCAN", "program": "our DFT code", "energy_above_hull_meV_per_atom": 130, "magnetic_order": "antiferromagnetic"}, "run_times": {"this_property": ["Our DFT code, r²SCAN single point with Bader charges (16 atoms, 384 k-points, spin-polarised): 74 s on 16 vCPUs (AMD EPYC)."]}}